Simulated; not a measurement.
{"formula": "C14H6F8Si", "space_group": "C2/c", "property": "spin–orbit splittings at the band edges", "method": {"name": "r²SCAN with spin–orbit coupling", "program": "dft", "known_error": "In our tests on 11 semiconductors with no atom heavier than tellurium, r²SCAN's split-off energies were typically 5% under the measured ones (in Carrier and Wei, arXiv:cond-mat/0403409), while its gaps are usually too narrow, and its spin splittings have had only one test against measurement (Sakano et al., arXiv:1205.3005)."}, "notes": ["The bands, and so the gap, were made self-consistent with spin–orbit coupling, with no atom moved.", "The crystal has an inversion, which with time reversal keeps every level twofold, so no band's spins are split.", "Coordinates of k are in the reciprocal axes of the conventional cell.", "The remaining notes are on the crystal's structure and ground state.", "In a crystal of molecules, the gap in r²SCAN+rVV10 was typically 35 to 45% narrower than by G₀W₀ in our tests."], "structure": {"cell": {"a": 10.156, "b": 17.791, "c": 7.226, "beta": 102.03}, "sites": [["Si", "4e", 0, 0.1912, 0.25], ["C", "8f", 0.0662, 0.2504, 0.4603], ["C", "8f", 0.0672, 0.0427, 0.2248], ["C", "8f", 0.1184, 0.1158, 0.2041], ["C", "8f", 0.1471, 0.0181, 0.6966], ["C", "8f", 0.1818, 0.4361, 0.8784], ["C", "8f", 0.229, 0.4924, 0.3534], ["C", "8f", 0.2404, 0.1247, 0.1531], ["H", "8f", 0.0148, 0.2851, 0.0077], ["H", "8f", 0.1078, 0.217, 0.5851], ["H", "8f", 0.1444, 0.2881, 0.4314], ["F", "8f", 0.0666, 0.4272, 0.936], ["F", "8f", 0.1127, 0.09, 0.7137], ["F", "8f", 0.1569, 0.4328, 0.3825], ["F", "8f", 0.2131, 0.3062, 0.8712]], "relaxed_in": "r²SCAN+rVV10", "starting_structure": "a measured one from the Crystallography Open Database"}, "values": {"r²SCAN_gap_without_the_coupling_eV": 3.04, "r²SCAN_gap_with_the_coupling_eV": 3.04, "valence_top_at": "Γ", "conduction_bottom_at": "zone-boundary point k = (0, 1, 0)", "valence_spin_splitting_meV": 0, "valence_spin_splitting_coefficient_α_eV_Å": 0, "conduction_spin_splitting_meV": 0, "conduction_spin_splitting_coefficient_α_eV_Å": 0}, "ground_state": {"method": "r²SCAN+rVV10", "program": "dft", "energy_above_hull_meV_per_atom": 508, "magnetic_order": "none"}, "notes_on_the_results": {"notes": ["Without the coupling, neither edge is a threefold level that lies clear of the other bands, so no split-off energy is given.", "The remaining notes are on the crystal's structure and ground state.", "Its volume ends 6% smaller than in the measured structure from which it began. The calculation leaves out thermal and zero-point expansion."]}, "run_times": {"this_property": ["r²SCAN single point, 2 runs (58 atoms): 5 s (16 k-points) and 11 s (75 k-points) on 16 vCPUs (AMD EPYC).", "r²SCAN single point with band energies, 2 runs (58 atoms, 16 k-points): 7 s (bands at 10 k-points) and 15 s (bands at 49 k-points) on 16 vCPUs (AMD EPYC).", "r²SCAN+SOC single point with band energies (58 atoms, 16 k-points, with a search for the band edges over many further k-points): 19 s on 16 vCPUs (AMD EPYC).", "Together these used 15 vCPU-minutes."]}}